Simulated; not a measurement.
{"formula": "Au4GaBi2Sb", "space_group": "P2/m", "property": "plasma frequency and Fermi velocity", "method": {"name": "r²SCAN", "program": "The DFT code and BoltzTraP2 26.3.1", "known_error": "In our tests on 28 metals, its plasma frequencies missed the measured ones by 13% in the median and were mostly too high, most of all in the magnets Fe and FeSn, at 1.7 and 2.6 times the measured."}, "notes": ["BoltzTraP2 interpolated the bands from 6370 irreducible k-points. The sums over the Fermi surface are at 300 K, without spin–orbit coupling. The plasma frequency is Drude's, unscreened. All electrons are taken to have one mean free path λ, which isn't calculated. Correlations that make electrons heavier are left out."], "values": {"plasma_frequency_eV": 7.11, "rms_fermi_velocity_1e5_m_per_s": 10.8, "resistivity_times_mean_free_path_1e-16_ohm_m2": 11.1, "lowest_plasma_frequency_eV": 6.47, "highest_plasma_frequency_eV": 7.82, "resistivity_times_mean_free_path_along_best_axis_1e-16_ohm_m2": 9.72, "resistivity_times_mean_free_path_along_worst_axis_1e-16_ohm_m2": 12.9}, "structure": {"cell": {"a": 6.85, "b": 4.168, "c": 6.978, "beta": 111.63}, "sites": [["Au", "2m", 0.2239, 0, 0.7509], ["Au", "2n", 0.21, 0.5, 0.2223], ["Ga", "1a", 0, 0, 0], ["Bi", "1e", 0.5, 0.5, 0], ["Bi", "1g", 0.5, 0, 0.5], ["Sb", "1f", 0, 0.5, 0.5]], "relaxed_in": "r²SCAN", "starting_structure": "a calculated one from the Alexandria database"}, "ground_state": {"method": "r²SCAN", "program": "dft", "energy_above_hull_meV_per_atom": 60, "magnetic_order": "none"}, "notes_on_the_results": {"notes": ["The plasma frequency is 7.82 eV along b, 6.98 at 6° from [101] and 6.47 at 5° from [10−1], with a root mean square of 7.11. On their own k-mesh, these sums have 0.39 states per eV and atom at the Fermi level.", "The resistivity times λ is 9.72 × 10⁻¹⁶ Ω m² along b, 11.2 at 12° from [101] and 12.9 at 11° from [10−1], with a harmonic mean of 11.1."]}, "run_times": {"this_property": ["r²SCAN single point with band energies, 14 runs (8 atoms, 250 k-points): from 10 s (bands at 113 k-points) to 31 s (bands at 1,116 k-points) on 16 vCPUs (AMD EPYC), summing to 5.2 min.", "BoltzTraP2, band interpolation and Boltzmann transport, 4 runs (8 atoms, 6 bands): from 7 s (113 irreducible k-points) to 33 s (2,232 irreducible k-points) on 4 vCPUs (AMD EPYC), summing to 68 s.", "BoltzTraP2, band interpolation and Boltzmann transport (8 atoms, 6 bands, 6,370 irreducible k-points): 1.9 min on 32 vCPUs (AMD EPYC).", "Together these used 2.5 vCPU-hours."]}}